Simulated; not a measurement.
{"formula": "CePdSb2", "space_group": "P4/nmm", "property": "electric field gradients and quadrupole couplings", "method": {"name": "r²SCAN", "program": "our DFT code", "known_error": "These runs use our DFT code's usual PAW data, as the ground state did."}, "notes": ["The gradients are for atoms at rest. Vzz is the tensor's principal value of largest size. A coupling is the size of eQVzz/h, for the isotope's tabulated quadrupole moment Q (Stone, IAEA, INDC(NDS)-0833, 2021). A site's number counts its element's sites in the structure's order.", "Spin–orbit coupling is left out, which can move the gradients at and beside Ce and Sb. In our tests it moved some heavy elements' by next to nothing, and Bi's in Bi₂Se₃ by over half.", "The gradients are those of the magnetic state, whose order, uneven filling of the orbitals or slight distortion can give a site a gradient or an asymmetry that the structure's symmetry forbids. Where it makes a site's atoms differ, the largest is given. An NQR line leaves out the hyperfine field of that order, which would split it.", "The remaining notes are on the crystal's structure and ground state.", "r²SCAN leaves the 4f electron of trivalent Ce at the Fermi level, which can make an insulator a metal. A partly filled 4f shell has several states in r²SCAN, and a calculation can end in one that is up to 0.1 eV per atom above the lowest.", "r²SCAN can give a metal moments that are too large, or that the real one lacks, and can choose the wrong order."], "caution": "Some of these results are doubtful; see the notes after them.", "structure": {"origin_choice": 2, "cell": {"a": 4.476, "c": 9.96}, "sites": [["Ce", "2c", 0.25, 0.25, 0.2474], ["Pd", "2a", 0.75, 0.25, 0], ["Sb", "2b", 0.75, 0.25, 0.5], ["Sb", "2c", 0.25, 0.25, 0.8483]], "relaxed_in": "r²SCAN", "starting_structure": "a calculated one from the Materials Project"}, "values": {"sites": {"Ce": {"Vzz_1e21_V_per_m2": null}, "Pd": {"Vzz_1e21_V_per_m2": 2.78, "asymmetry": 0.43, "isotope": "105Pd", "quadrupole_coupling_size_MHz": 44.4, "highest_NQR_line_MHz": 12.9}, "Sb1": {"Vzz_1e21_V_per_m2": -38.8, "asymmetry": 0.02, "Vzz_axis": "along c", "isotope": "121Sb", "quadrupole_coupling_size_MHz": 510, "highest_NQR_line_MHz": 153}, "Sb2": {"Vzz_1e21_V_per_m2": 12.8, "asymmetry": 0.03, "Vzz_axis": "along c", "isotope": "121Sb", "quadrupole_coupling_size_MHz": 168, "highest_NQR_line_MHz": 50.5}}}, "ground_state": {"method": "r²SCAN", "program": "our DFT code", "energy_above_hull_meV_per_atom": 0, "magnetic_order": "antiferromagnetic"}, "notes_on_the_results": {"notes": ["In 10²¹ V/m², Vzz comes out as −1.25 (asymmetry 0.89) at Ce. That isn't given as a value, since the f shell may be partly filled, and this calculation can't be relied on for which of its orbitals are filled.", "By Löwdin's projections in our DFT code, Sb1's p orbital along the axis of Vzz holds 1.36 electrons, and the two across it 1.00 each on average; Sb2's p orbital along the axis of Vzz holds 1.13 electrons, and the two across it 1.22 each on average. These counts move charge from anions to cations, so they compare only between sites with like neighbours, and to about 0.03 electron. In our tests such counts followed large changes of a gradient, but not always those of about 10%.", "The gradient at Pd is what is left of large parts that cancel. In our repeats of gradients over 0.3 × 10²¹ V/m² that passed our other checks, our DFT code's and VASP's sizes differed by over a quarter at 3 of 36 sites of Pd.", "At Pd, a coarser mesh of k-points may change the gradient by up to a quarter, or by 0.04 × 10²¹ V/m² where it is small.", "Where the asymmetry is near 1, Vzz's sign and axis say little."]}, "run_times": {"this_property": ["Our DFT code, r²SCAN single point with electric field gradients, 3 runs (16 atoms, 448 k-points, spin-polarised): 1.9 to 3.7 min each on 16 vCPUs (Intel Xeon), summing to 7.6 min.", "Our DFT code, r²SCAN search for the lowest filling of the orbitals with electric field gradients (16 atoms, 448 k-points, spin-polarised): 22 min on 16 vCPUs (Intel Xeon).", "Our DFT code, r²SCAN single point with electric field gradients on a coarser k-mesh as a check (16 atoms, 216 k-points, spin-polarised): 71 s on 16 vCPUs (Intel Xeon).", "Our DFT code, r²SCAN single point (16 atoms, 216 k-points, spin-polarised): 2.4 min on 16 vCPUs (AMD EPYC).", "Together these used 8.9 vCPU-hours."]}}